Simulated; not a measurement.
{"formula": "CaMgSn", "space_group": "P2_1/m", "property": "electric field gradients and quadrupole couplings", "method": {"name": "r²SCAN", "program": "dft", "known_error": "In our tests on 74 crystals, 83 quadrupole couplings of various elements lay typically 10% from the measured ones, and within 25% four times in five, though small ones can be far off."}, "notes": ["The gradients are for atoms at rest. Vzz is the tensor's principal value of largest size. A coupling is the size of eQVzz/h, for the isotope's tabulated quadrupole moment Q (Stone, IAEA, INDC(NDS)-0833, 2021). A site's number counts its element's sites in the structure's order.", "Spin–orbit coupling is left out, which can move the gradients at and beside Sn. In our tests it moved some heavy elements' by next to nothing, and Bi's in Bi₂Se₃ by over half.", "The remaining notes are on the crystal's structure and ground state.", "The ground state's two gaps alone don't show whether spin–orbit coupling has inverted the bands.", "With spin–orbit coupling a gap in r²SCAN is usually too narrow, unless the bands are inverted, so it needn't be nearer the real one than the gap without."], "caution": "The crystal's structure or ground state is in some doubt; see the notes after the results.", "values": {"sites": {"Ca1": {"Vzz_1e21_V_per_m2": 1.34, "asymmetry": 0.3, "isotope": "43Ca", "quadrupole_coupling_size_MHz": 1.32, "highest_NQR_line_MHz": 0.28}, "Ca2": {"Vzz_1e21_V_per_m2": 1.5, "asymmetry": 0.25, "isotope": "43Ca", "quadrupole_coupling_size_MHz": 1.48, "highest_NQR_line_MHz": 0.314}, "Ca3": {"Vzz_1e21_V_per_m2": 1.36, "asymmetry": 0.13, "isotope": "43Ca", "quadrupole_coupling_size_MHz": 1.34, "highest_NQR_line_MHz": 0.286}, "Mg1": {"Vzz_1e21_V_per_m2": -0.51, "asymmetry": 0.13, "Vzz_axis": "at 13° to its shortest bond (to Sn)", "isotope": "25Mg", "quadrupole_coupling_size_MHz": 2.45, "highest_NQR_line_MHz": 0.733}, "Mg2": {"Vzz_1e21_V_per_m2": -0.48, "asymmetry": 0.79, "Vzz_axis": "at 55° to its shortest bond (to Sn)", "isotope": "25Mg", "quadrupole_coupling_size_MHz": 2.3, "highest_NQR_line_MHz": 0.631}, "Mg3": {"Vzz_1e21_V_per_m2": -0.5, "asymmetry": 0.33, "Vzz_axis": "towards a neighbouring Sn", "isotope": "25Mg", "quadrupole_coupling_size_MHz": 2.41, "highest_NQR_line_MHz": 0.707}, "Sn1": {"Vzz_1e21_V_per_m2": -7.11, "asymmetry": 0.51}, "Sn2": {"Vzz_1e21_V_per_m2": -11.1, "asymmetry": 0.24}, "Sn3": {"Vzz_1e21_V_per_m2": 8.07, "asymmetry": 0.04}}}, "structure": {"cell": {"a": 7.737, "b": 4.695, "c": 13.335, "beta": 90.11}, "sites": [["Ca", "2e", 0.0104, 0.25, 0.2966], ["Ca", "2e", 0.5219, 0.25, 0.3769], ["Ca", "2e", 0.655, 0.25, 0.0856], ["Mg", "2e", 0.0102, 0.25, 0.9072], ["Mg", "2e", 0.1485, 0.25, 0.5405], ["Mg", "2e", 0.6479, 0.25, 0.7919], ["Sn", "2e", 0.2336, 0.25, 0.0886], ["Sn", "2e", 0.2743, 0.25, 0.7498], ["Sn", "2e", 0.7659, 0.25, 0.5791]], "relaxed_in": "r²SCAN", "starting_structure": "a calculated one from the Alexandria database"}, "ground_state": {"method": "r²SCAN", "program": "dft", "energy_above_hull_meV_per_atom": 0, "magnetic_order": "none"}, "notes_on_the_results": {"notes": ["The remaining notes are on the crystal's structure and ground state.", "In r²SCAN, a gap as narrow as this crystal's is often half the real one, or less."]}, "run_times": {"this_property": ["r²SCAN single point with electric field gradients (18 atoms, 80 k-points): 12 s on 16 vCPUs (AMD EPYC)."]}}